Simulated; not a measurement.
{"formula": "Ca(OH)2", "space_group": "P-3m1", "property": "the elastic constants, and the bulk, shear and Young's moduli", "method": {"name": "small strains, starting from the crystal as relaxed in r²SCAN+D4", "program": "our DFT code", "run_in": "r²SCAN+D4", "as_run": ["Our DFT code strained the relaxed crystal, in r²SCAN+D4."], "by_quantity": ["bulk modulus: r²SCAN+D4, Hill's mean"], "in_general": "The cell is strained slightly along each independent direction, its atoms are relaxed, and the elastic constants are read from the stresses, in the ground state's own method and magnetic order. The moduli are Hill's means for a dense polycrystal at 0 K. They say how a perfect crystal gives at first, and nothing of when it yields or breaks. Our DFT code, VASP or ABINIT gives the forces and stresses, and our own scripts fit the constants to them. Outside our DFT code they also relax the atoms, and they correct VASP's stress for its cutoff."}, "notes": ["Our DFT code strained the relaxed crystal, in r²SCAN+D4."], "values": {"bulk_modulus_in_GPa": 41, "shear_modulus_in_GPa": 24, "Young's_modulus_in_GPa": 61}, "structure": {"cell": {"a": 3.574, "c": 4.794}, "sites": [["Ca", "1a", 0, 0, 0], ["O", "2d", "1/3", "2/3", 0.2384], ["H", "2d", "1/3", "2/3", 0.4391]], "relaxed_in": "r²SCAN+D4", "starting_structure": "a measured one from the Crystallography Open Database"}, "notes_on_the_results": {"notes": ["Elastic constants in GPa (atoms relaxed under strains of about 1%, x along a and y in the plane of a and b): C₁₁ = 112, C₁₂ = 35.9, C₁₃ = 14.2, C₃₃ = 50.8, C₄₄ = 13.9, C₁₄ = −1.2.", "A polycrystal, by Hill's mean: bulk modulus 40.8 GPa, shear modulus 24.2 GPa, Young's modulus 60.6 GPa, Poisson's ratio 0.25.", "A scan of these strained cells with the program dftd4 found no sharp step in D4."]}, "run_times": {"this_calculation": ["Our DFT code, r²SCAN+D4 relaxation in a fixed cell for the elastic constants, 5 runs (5 atoms, 384 k-points): from 3 s (1 step) to 15 s (5 steps) on 4 vCPUs (Intel Xeon), summing to 61 s.", "dftd4, D4 dispersion coefficients under strain (5 atoms): 2 s on 4 vCPUs (AMD EPYC).", "Together these used 4.2 vCPU-minutes."]}}